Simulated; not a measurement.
{"formula": "Sr5O4", "space_group": "I4/m", "property": "elastic stiffness", "method": {"name": "r²SCAN, from the stresses under strains of about 2% with the atoms relaxed, at 0 K", "program": "dft", "known_error": "In our tests of r²SCAN on semiconductors and insulators without moments, the bulk modulus was typically 6% from the measured one (167 crystals), and the shear modulus 4%, mostly too high (57). The strained cells have tetrahedra with Blöchl's correction."}, "notes": ["The constants are the independent ones, in Voigt's notation, with x along a and y in the plane of a and b.", "The first three moduli are a polycrystal's, as Hill's means of Reuss's and Voigt's bounds, and they give the sound speeds and the Debye temperature. The hydrostatic bulk modulus is a single crystal's, in the limit of zero pressure. The minimum conductivity is Cahill's estimate of what vibrations alone would carry in the same solid fully disordered, at high temperature, and isn't the crystal's.", "An elastically stable crystal can still have unstable vibrations."], "caution": "The crystal's structure or ground state is in some doubt; see the notes after the results.", "values": {"bulk_modulus_GPa": 67.6, "shear_modulus_GPa": 44.4, "young_modulus_GPa": 109, "poisson_ratio": 0.23, "elastically_stable": true, "elastic_constants_GPa": {"C11": 120, "C12": 36.6, "C13": 42.9, "C33": 125, "C44": 48.9, "C66": 44.7, "C16": -4.6}, "density_g_per_cm3": 4.6, "hydrostatic_bulk_modulus_GPa": 67.5, "bulk_modulus_bounds_GPa": [67.5, 67.7], "shear_modulus_bounds_GPa": [44.1, 44.6], "universal_anisotropy_index": 0.06, "bulk_over_shear_modulus": 1.52, "young_moduli_along_x_y_z_GPa": [99.8, 99.8, 101], "linear_compressibilities_along_x_y_z_per_TPa": [5.17, 5.17, 4.45], "longitudinal_sound_speed_km_per_s": 5.25, "transverse_sound_speed_km_per_s": 3.11, "mean_sound_speed_km_per_s": 3.44, "debye_temperature_K": 377, "minimum_lattice_thermal_conductivity_W_per_m_K": 0.86}, "structure": {"cell": {"a": 8.327, "c": 5.234}, "sites": [["Sr", "2a", 0, 0, 0], ["Sr", "8h", 0.1888, 0.3902, 0], ["O", "8h", 0.1012, 0.6986, 0]], "relaxed_in": "r²SCAN", "starting_structure": "a calculated one from the Alexandria database"}, "ground_state": {"method": "r²SCAN", "program": "dft", "energy_above_hull_meV_per_atom": 94, "magnetic_order": "none"}, "notes_on_the_results": {"notes": ["The remaining notes are on the crystal's structure and ground state.", "In r²SCAN, a gap as narrow as this crystal's is often half the real one, or less."]}, "run_times": {"this_property": ["r²SCAN relaxation in a fixed cell for the elastic constants, 4 runs (9 atoms, 13×13×13 k-mesh): from 40 s (4 steps) to 56 s (3 steps) on 16 vCPUs (AMD EPYC), summing to 3.3 min."]}}